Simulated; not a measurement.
{"formula": "C16H12O2S9", "space_group": "P-1", "property": "relaxed structure and formation energy", "method": {"name": "r²SCAN+rVV10", "program": "dft", "known_error": "On molecular and organic crystals with hydrogen in our tests, none with a Hubbard U, it put 14 formation energies 0.1 eV per atom below their measured enthalpies, and made volumes 5% too small, on average. Its competing phases and elements may have used any of our builds. Put on one zero, their energies agreed within 0.13 meV per atom in nine of ten, but about one magnetic run in fifty ended in another state."}, "notes": ["The hull is built from a list of measured and predicted phases of these elements, in the same method. Most of those were relaxed by a learned potential and then loosely by DFT, which in a few left the potential's cell as it was.", "The formation energy leaves out zero-point energy, which matters with so much hydrogen.", "The cohesive energy is relative to free atoms, and not to free molecules.", "An organic compound can lie far above the hull and still keep, since its bonds change only over high barriers.", "The groups are judged by their atoms' distances, and leave out bonds to metals.", "A label such as C1 counts that element's sites, in the structure's order.", "The formation energy is relative to graphite, H₂ molecules, O₂ molecules and orthorhombic S₈.", "Our list of phases has no other structure of this formula, so none was compared."], "caution": "Some of these results are doubtful; see the notes after them.", "values": {"formation_energy_eV_per_atom": 0.006, "energy_above_hull_meV_per_atom": 236, "cohesive_energy_eV_per_atom": 4.73, "band_gap_eV": 1.17, "gap_is_direct": true, "least_direct_gap_eV": 1.17, "density_g_per_cm3": 1.8, "volume_Å3_per_atom": 12.42, "magnetic_order": "none", "covalent_groups_of_non_metals_per_formula_unit": {"C16H12O2S9": 1}, "dimensions_of_bonding": 0, "is_polar": false, "nearest_neighbours_Å": {"C–H": 1.08, "C–O": 1.22, "C–C": 1.35, "C–S": 1.7}, "neighbours": {"C1, C9 and C13": "2 H at 1.09 to 1.10 Å (109 to 110° apart), 1 C at 1.51 to 1.52 Å and 1 S at 1.81 to 1.83 Å (C–C–S 112 to 115°)", "C2, C3, C6, C7, C11 and C12": "1 C at 1.35 to 1.36 Å and 2 S at 1.74 to 1.76 Å", "C4": "1 H at 1.10 Å, 2 C at 1.52 Å (C–C–C 113°) and 1 S at 1.83 Å", "C5": "2 H at 1.09 Å (110° apart), 1 O at 1.44 Å and 1 C at 1.52 Å (O–C–C 105°)", "C8": "1 H at 1.08 Å, 1 C at 1.38 Å and 1 S at 1.70 Å (C–C–S 112°)", "C10 and C14": "1 H at 1.08 Å and 2 C at 1.38 to 1.41 Å (C–C–C 112°)", "C15": "2 O at 1.22 and 1.34 Å and 1 C at 1.46 Å", "C16": "2 C at 1.38 and 1.46 Å (126° apart) and 1 S at 1.73 Å", "H1, H2, H3, H4, H5, H6, H7, H8, H9, H10, H11 and H12": "1 C at 1.08 to 1.10 Å", "O1": "2 C at 1.34 and 1.44 Å (117° apart)", "O2": "1 C at 1.22 Å", "S1, S2, S3, S4, S5, S6, S7, S8 and S9": "2 C at 1.70 to 1.83 Å (92 to 104° apart)"}, "lowest_mixture_of_other_formulas": [{"formula": "C", "share_of_atoms": 0.359}, {"formula": "CH4", "space_group": "I-43m", "share_of_atoms": 0.256, "formation_energy_eV_per_atom": -0.258, "structure_is_from": "the Materials Project"}, {"formula": "S", "share_of_atoms": 0.231}, {"formula": "H2O", "space_group": "R-3", "share_of_atoms": 0.154, "formation_energy_eV_per_atom": -1.067, "structure_is_from": "the Materials Project"}], "energy_above_that_mixture_meV_per_atom": 236}, "measured": ["Measured at 150 K: a = 6.556 Å, b = 9.963 Å, c = 16.133 Å, α = 105.02°, β = 96.45° and γ = 97.55° (Wang et al., CrystEngComm, 2014; COD 7218268). The relaxed volume is 2.8% smaller. In the measured cell, the relaxed fractional coordinates put every atom but H within 0.12 Å of its measured place, and every H within 0.24 Å. A measured place of H is often rough, above all where it was found with X-rays, which hardly see H and put it too near the atom that it is bonded to.", "Measured: volume 12.78 Å³/atom (150 K, diffraction)."], "structure": {"cell": {"a": 6.482, "b": 9.914, "c": 15.972, "alpha": 105.18, "beta": 96.19, "gamma": 98.21}, "sites": [["C", "2i", 0.0128, 0.3575, 0.3973], ["C", "2i", 0.044, 0.1396, 0.2473], ["C", "2i", 0.0942, 0.6276, 0.9241], ["C", "2i", 0.1287, 0.3609, 0.8144], ["C", "2i", 0.1471, 0.368, 0.7217], ["C", "2i", 0.1671, 0.981, 0.1137], ["C", "2i", 0.1801, 0.8676, 0.0466], ["C", "2i", 0.1968, 0.9498, 0.3937], ["C", "2i", 0.2033, 0.4277, 0.3677], ["C", "2i", 0.2067, 0.9019, 0.4672], ["C", "2i", 0.2553, 0.1818, 0.2584], ["C", "2i", 0.3053, 0.6687, 0.9343], ["C", "2i", 0.341, 0.3975, 0.8731], ["C", "2i", 0.3597, 0.8152, 0.4699], ["C", "2i", 0.371, 0.2866, 0.6188], ["C", "2i", 0.4637, 0.7977, 0.398], ["H", "2i", -0.0047, 0.3325, 0.6788], ["H", "2i", 0.06, 0.3319, 0.4581], ["H", "2i", 0.0553, 0.2534, 0.8128], ["H", "2i", 0.1024, 0.5712, 0.5922], ["H", "2i", 0.0947, 0.0174, 0.3746], ["H", "2i", 0.11, 0.9289, 0.5181], ["H", "2i", 0.1612, 0.4605, 0.3088], ["H", "2i", 0.2141, 0.4754, 0.7211], ["H", "2i", 0.2837, 0.5205, 0.4205], ["H", "2i", 0.3238, 0.391, 0.9391], ["H", "2i", 0.3995, 0.7691, 0.5226], ["H", "2i", 0.4421, 0.3236, 0.8455], ["O", "2i", 0.2895, 0.2735, 0.6908], ["O", "2i", 0.3143, 0.3612, 0.5745], ["S", "2i", 0.0447, 0.2517, 0.0139], ["S", "2i", 0.0627, 0.5312, 0.1419], ["S", "2i", 0.0748, 0.9837, 0.8534], ["S", "2i", 0.1348, 0.8045, 0.6828], ["S", "2i", 0.374, 0.8901, 0.3279], ["S", "2i", 0.3857, 0.11, 0.1705], ["S", "2i", 0.403, 0.3177, 0.3453], ["S", "2i", 0.4174, 0.8319, 0.0109], ["S", "2i", 0.4807, 0.5725, 0.88]], "relaxed_in": "r²SCAN+rVV10", "before_relaxation": {"source": "a measured one from the Crystallography Open Database", "space_group": "P-1", "cell": {"a": 6.556, "b": 9.963, "c": 16.133, "alpha": 105.02, "beta": 96.45, "gamma": 97.55}, "sites": [["C", "2i", 0.0149, 0.3469, 0.3944], ["C", "2i", 0.0426, 0.1379, 0.2439], ["C", "2i", 0.0977, 0.631, 0.924], ["C", "2i", 0.1349, 0.367, 0.8146], ["C", "2i", 0.1573, 0.3763, 0.7237], ["C", "2i", 0.1647, 0.9782, 0.1122], ["C", "2i", 0.1782, 0.8672, 0.0457], ["C", "2i", 0.197, 0.943, 0.3926], ["C", "2i", 0.2014, 0.4203, 0.3666], ["C", "2i", 0.2099, 0.8989, 0.4658], ["C", "2i", 0.2496, 0.1781, 0.2548], ["C", "2i", 0.3047, 0.6704, 0.935], ["C", "2i", 0.343, 0.4016, 0.8741], ["C", "2i", 0.3618, 0.8116, 0.4709], ["C", "2i", 0.3747, 0.293, 0.6207], ["C", "2i", 0.4617, 0.7928, 0.3971], ["H", "2i", 0.021, 0.3457, 0.6853], ["H", "2i", 0.0639, 0.3162, 0.4457], ["H", "2i", 0.0757, 0.267, 0.8095], ["H", "2i", 0.0783, 0.584, 0.5874], ["H", "2i", 0.1021, 0.0017, 0.3797], ["H", "2i", 0.1249, 0.9244, 0.5094], ["H", "2i", 0.1535, 0.4507, 0.315], ["H", "2i", 0.2122, 0.4742, 0.7246], ["H", "2i", 0.2646, 0.506, 0.4138], ["H", "2i", 0.319, 0.3956, 0.9326], ["H", "2i", 0.3919, 0.7716, 0.5174], ["H", "2i", 0.4302, 0.3305, 0.8516], ["O", "2i", 0.3017, 0.2832, 0.6936], ["O", "2i", 0.3139, 0.3643, 0.576], ["S", "2i", 0.0428, 0.2512, 0.0143], ["S", "2i", 0.0556, 0.525, 0.1434], ["S", "2i", 0.0744, 0.9872, 0.8542], ["S", "2i", 0.1351, 0.8047, 0.6876], ["S", "2i", 0.3688, 0.8816, 0.3269], ["S", "2i", 0.3815, 0.1032, 0.1699], ["S", "2i", 0.3981, 0.312, 0.3408], ["S", "2i", 0.4142, 0.8312, 0.0115], ["S", "2i", 0.481, 0.5745, 0.8828]]}}, "notes_on_the_results": {"notes": ["DFT reaches this structure both by itself and after a learned potential has taken the relaxation's first steps. No distortion of lower symmetry was looked for, except any that an order of spins or orbitals brings, so the crystal may be unstable against one.", "The strongest bonds, judged by their lengths, form separate C₁₆H₁₂O₂S₉ groups, and the shortest contact between those is H–O at 2.28 Å. Between atoms other than H it is C–O at 3.25 Å.", "No moments survive from a start with parallel spins.", "The band gap is direct, at the zone-boundary point k = (0, 0.5, −0.5). The valence bands are as high at the zone-boundary point k = (0, 0.5, 0), to within 0.01 eV. The conduction bands are as low at a point near k = (0.07, 0.17, 0.33), to within 0.01 eV. Here k is in the reciprocal axes of the conventional cell.", "In our tests on crystals of molecules, so narrow a gap in r²SCAN+rVV10 was typically 25 to 40% narrower than HSE06's, which may itself be too narrow."]}, "run_times": {"relaxation_and_ground_state": ["The learned potential PET-MAD, first guess at the structure, which DFT may not use (78 atoms): 69 s on 4 vCPUs (AMD EPYC).", "r²SCAN+rVV10 single point, 2 runs (78 atoms, 12 k-points, spin-polarised): 32 to 44 s each on 16 vCPUs (Intel Xeon).", "r²SCAN+rVV10 relaxation, 3 runs (78 atoms): from 34 s (8 k-points, 13 steps) to 62 s (12 k-points, 14 steps) on 16 vCPUs (Intel Xeon), summing to 2.2 min.", "r²SCAN+rVV10 single point with band energies, 2 runs (78 atoms, 12 k-points): 34 s (bands at 29 k-points) and 65 s (bands at 62 k-points) on 16 vCPUs (Intel Xeon).", "Together these used 86 vCPU-minutes."]}}